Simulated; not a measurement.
{"series": "Crystals of M(C11H21N2)(allyl) (C11H21N2 is CC(=CC(C)=NC(C)C)[N-]C(C)C; allyl is C=C[CH2-])", "what_changes": "the metal M, or the crystal's form", "about": "These values are gathered from the members' own records, and the series may have further members that aren't given here. A pair of members is compared in the methods that have both. The methods disagree on it if two put it in opposite orders, each by more than any stated margin, and it's otherwise too close to tell if one is within that margin. Signs are counted likewise. A percentage is null where the mean size is within the margin. Agreement between methods doesn't show that they're right.", "quantities": [{"quantity": "the static energy of sublimation, in kJ/mol", "methods_and_checks": ["Plane-wave PAW DFT in VASP 6.6.1, at 520 eV, without spin–orbit coupling. rev-vdW-DF2 relaxed the crystal, with its cell and in its starting symmetry unless a mode at Γ proved clearly unstable, and the free molecule. r²SCAN-D4, r²SCAN+rVV10 and, in all but the dearest crystals, PBE0-D4 are single points on those structures. The compound is taken to stay this crystal and to evaporate whole: melting, other crystal forms, the loss of a ligand and decomposition weren't calculated, so a value doesn't show that it can be sublimed. In a check against measurements, rev-vdW-DF2 met our marks for enthalpies and temperatures, but missed our mark for changes between like compounds. They're mostly halides, carbonyls, cyclopentadienyls and β-diketonates, with no amide or alkoxide. Some vibrations, single points and gases' shapes were redone after its first scores. On 69 measured crystals the enthalpy's mean error was 13% in rev-vdW-DF2, 13% in r²SCAN-D4, 19% in r²SCAN+rVV10 and 11% in PBE0-D4, with biases of +8%, +3%, +17% and +3%. Part of that is the measurements', as two of one compound differ by 13% on average, in the 39 that have several. In rev-vdW-DF2 the change between 92 like pairs was off by 14 kJ/mol (81% of its mean size), with the right sign in 40 of the 53 changes of 10 kJ/mol or more. On 29, the kelvins at which a measured pressure is reached were off by 8%, 12%, 8% and 12%, in that order of methods, and the pressures by a mean 1.0, 1.6, 1.0 and 1.7 powers of ten. For the 16 metal-organics, hypothetical packings included, log10 of the calculated pressure over the measured one averaged +1.2, +1.9, +0.1 and +2.4, and 9 M(acac)3's entropies of sublimation were 12 to 20% too high, which r²SCAN+rVV10's high enthalpies offset. Hypothetical packings were off by 24% in 25 enthalpies and 15% in 6 temperatures, in rev-vdW-DF2. The worst temperature, ZrBr4's, was off by -44%."], "members": [{"member": "Pd(C11H21N2)(allyl) in P2_1/c, COD 4074451", "rev-vdW-DF2": 121.2, "r²SCAN-D4": 109.9, "r²SCAN+rVV10": 125.7, "PBE0-D4": 103.4}, {"member": "Pt(C11H21N2)(allyl) in P2_1/c, hypothetical, packed as its analogue in COD 4074451", "rev-vdW-DF2": 122.4, "r²SCAN-D4": 111.2, "r²SCAN+rVV10": 126.5, "PBE0-D4": 105.7}], "agreement": {"margin": 2.0, "all methods": {"on_each_member's_sign": {"agree": 2, "disagree": 0}, "on_each_pair's_order": {"agree": 0, "disagree": 0, "too_close_to_tell": 1}}, "r²SCAN-D4 against rev-vdW-DF2": {"on_each_member's_sign": {"agree": 2, "disagree": 0}, "on_each_pair's_order": {"agree": 0, "disagree": 0, "too_close_to_tell": 1}, "mean_difference": -11.2, "mean_absolute_difference_as_percent_of_the_mean_size": 9.2, "mean_absolute_difference_in_changes_between_members_as_percent_of_their_mean_size": null}, "r²SCAN+rVV10 against rev-vdW-DF2": {"on_each_member's_sign": {"agree": 2, "disagree": 0}, "on_each_pair's_order": {"agree": 0, "disagree": 0, "too_close_to_tell": 1}, "mean_difference": 4.3, "mean_absolute_difference_as_percent_of_the_mean_size": 3.5, "mean_absolute_difference_in_changes_between_members_as_percent_of_their_mean_size": null}, "PBE0-D4 against rev-vdW-DF2": {"on_each_member's_sign": {"agree": 2, "disagree": 0}, "on_each_pair's_order": {"agree": 0, "disagree": 0, "too_close_to_tell": 1}, "mean_difference": -17.2, "mean_absolute_difference_as_percent_of_the_mean_size": 14.2, "mean_absolute_difference_in_changes_between_members_as_percent_of_their_mean_size": null}}}]}